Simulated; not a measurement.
{"material": "amorphous Zr₀.₆Si₀.₄O₁.₇₁N₀.₁₉ on 4H-SiC", "family": "amorphous insulators on GaN and silicon carbide", "design": {"channel": "4H-SiC", "host": "Zr", "guest": "Si", "share": 0.4, "nitrogen": 0.1}, "what": "one periodic stack of amorphous Zr₀.₆Si₀.₄O₁.₇₁N₀.₁₉ and 4H-SiC(0001), with two interfaces", "formula": "Zr21C120H24N8O70Si134", "method": "Quenched from the melt with the learned potential PET-MAD, and partly relaxed in r²SCAN with the channel's inner planes held. The barriers use this stack's line-up, HSE06 edges for the channel, and dielectric-dependent PBE0 edges for the vibrating glass. The channel is two mirrored halves, whose backs are capped with hydrogen and face each other across a gap.", "check_against_measurements": {"summary": "Barriers for holes were compared with 18 photoemission values from three groups, mostly of simple oxides on GaN. A change of insulator within one group's values was 0.63 eV off, against 1.03 eV for predicting no change, but among the metal oxides alone it was hardly better than predicting no change. Barriers for electrons failed the same check (1.6 eV off, no better than no change), and oxynitrides, the interface's own dipole and the other properties are unchecked.", "properties": {"barrier for holes": {"bar": "missed, with an error in a change of 0.63 eV, where 0.5 was allowed and predicting no change gives 1.03", "least_change_taken_as_resolved": "0.65 eV"}}, "failed": {"barrier for electrons": "an error in a change of 1.63 eV, against a bar of 0.50 and 1.60 for predicting no change"}}, "known_limit": "Against 12 measured cases on GaN and SiC, ten of this method's conduction edges were within about 0.8 eV, as often high as low. MgO's was about 3 eV too low, and that of an oxide of Al and Ti 1.5 eV too high. So a change in the barrier for electrons between insulators was no better than predicting none.", "caveats": ["By our own rule, a cell is partly crystallised if its cations' strongest Bragg peak is over half a perfect crystal's. Glassy ones have 0.15 to 0.4 of it, and some lie between.", "The hybrid's gaps of these glasses can miss those of real films by about 2 eV either way. Silica's is 9.9 eV against a measured 8.9 (Afanas'ev and Stesmans, 2000), and MgO's barriers on GaN are 2.3 eV for holes and 0.1 for electrons, against a measured 1.2 and 2.8 (Supardan and colleagues, 2019)."], "quench_ps": 13.8, "partly_crystallised": false, "strongest_bragg_peak_of_the_cations": 0.199, "barriers_ev": {"electrons": 0.811, "holes": 2.098}, "r2scan_gap_at_one_k_point_ev": 2.456, "largest_force_left_ev_angstrom": 0.038, "structure_from_learned_potential": {"lattice_angstrom": [[9.228, 5.328, 0.0], [-9.228, 5.328, 0.0], [0.0, 0.0, 45.363]], "sites_fractional": [["Si", 0.9998, 0.5014, 0.6048], ["Si", 0.17, 0.8389, 0.6054], ["Si", 0.999, 0.9991, 0.6056], ["Si", 0.1665, 0.3398, 0.6042], ["Si", 0.3339, 0.6719, 0.6024], ["Si", 0.3353, 0.1765, 0.6057], ["Si", 0.5032, 0.5039, 0.6019], ["Si", 0.6651, 0.8337, 0.6036], ["Si", 0.5076, 0.0052, 0.6032], ["Si", 0.6679, 0.3319, 0.6057], ["Si", 0.832, 0.6678, 0.6049], ["Si", 0.8357, 0.1684, 0.6042], ["C", 0.1655, 0.6707, 0.5906], ["C", 0.3362, 0.0071, 0.5921], ["C", 0.1656, 0.1688, 0.5918], ["C", 0.3344, 0.5043, 0.5894], ["C", 0.5009, 0.8357, 0.5894], ["C", 0.5012, 0.3347, 0.5904], ["C", 0.6682, 0.6694, 0.5896], ["C", 0.8347, 0.0001, 0.5909], ["C", 0.6704, 0.1686, 0.5895], ["C", 0.8337, 0.5019, 0.5913], ["C", 0.0022, 0.8352, 0.5914], ["C", 0.001, 0.3366, 0.5901], ["Si", 0.1657, 0.6674, 0.5487], ["Si", 0.3337, 0.0019, 0.5493], ["Si", 0.1663, 0.1667, 0.5492], ["Si", 0.3332, 0.5007, 0.5482], ["Si", 0.5005, 0.8337, 0.5482], ["Si", 0.5, 0.3327, 0.5488], ["Si", 0.667, 0.667, 0.5483], ["Si", 0.8337, 0.0, 0.549], ["Si", 0.6675, 0.1672, 0.5486], ["Si", 0.8333, 0.5001, 0.5493], ["Si", 0.0005, 0.8335, 0.5492], ["Si", 1.0, 0.334, 0.5487], ["C", 0.1667, 0.5, 0.5348], ["C", 0.3333, 0.8333, 0.5348], ["C", 0.1667, 1.0, 0.5348], ["C", 0.3333, 0.3333, 0.5348], ["C", 0.5, 0.6667, 0.5348], ["C", 0.5, 0.1667, 0.5348], ["C", 0.6667, 0.5, 0.5348], ["C", 0.8333, 0.8333, 0.5348], ["C", 0.6667, 1.0, 0.5348], ["C", 0.8333, 0.3333, 0.5348], ["C", 0.0, 0.6667, 0.5348], ["C", 0.0, 0.1667, 0.5348], ["Si", 0.1667, 0.5, 0.4931], ["Si", 0.3333, 0.8333, 0.4931], ["Si", 0.1667, 1.0, 0.4931], ["Si", 0.3333, 0.3333, 0.4931], ["Si", 0.5, 0.6667, 0.4931], ["Si", 0.5, 0.1667, 0.4931], ["Si", 0.6667, 0.5, 0.4931], ["Si", 0.8333, 0.8333, 0.4931], ["Si", 0.6667, 1.0, 0.4931], ["Si", 0.8333, 0.3333, 0.4931], ["Si", 0.0, 0.6667, 0.4931], ["Si", 0.0, 0.1667, 0.4931], ["C", 0.1667, 0.6667, 0.4792], ["C", 0.3333, 0.0, 0.4792], ["C", 0.1667, 0.1667, 0.4792], ["C", 0.3333, 0.5, 0.4792], ["C", 0.5, 0.8333, 0.4792], ["C", 0.5, 0.3333, 0.4792], ["C", 0.6667, 0.6667, 0.4792], ["C", 0.8333, 0.0, 0.4792], ["C", 0.6667, 0.1667, 0.4792], ["C", 0.8333, 0.5, 0.4792], ["C", 0.0, 0.8333, 0.4792], ["C", 0.0, 0.3333, 0.4792], ["Si", 0.1667, 0.6667, 0.4376], ["Si", 0.3333, 0.0, 0.4376], ["Si", 0.1667, 0.1667, 0.4376], ["Si", 0.3333, 0.5, 0.4376], ["Si", 0.5, 0.8333, 0.4376], ["Si", 0.5, 0.3333, 0.4376], ["Si", 0.6667, 0.6667, 0.4376], ["Si", 0.8333, 0.0, 0.4376], ["Si", 0.6667, 0.1667, 0.4376], ["Si", 0.8333, 0.5, 0.4376], ["Si", 0.0, 0.8333, 0.4376], ["Si", 0.0, 0.3333, 0.4376], ["C", 1.0, 0.5, 0.4238], ["C", 0.1667, 0.8333, 0.4238], ["C", 0.0, 0.0, 0.4238], ["C", 0.1667, 0.3333, 0.4238], ["C", 0.3333, 0.6667, 0.4238], ["C", 0.3333, 0.1667, 0.4238], ["C", 0.5, 0.5, 0.4238], ["C", 0.6667, 0.8333, 0.4238], ["C", 0.5, 1.0, 0.4238], ["C", 0.6667, 0.3333, 0.4238], ["C", 0.8333, 0.6667, 0.4238], ["C", 0.8333, 0.1667, 0.4238], ["Si", 1.0, 0.5, 0.3821], ["Si", 0.1667, 0.8333, 0.3821], ["Si", 0.0, 0.0, 0.3821], ["Si", 0.1667, 0.3333, 0.3821], ["Si", 0.3333, 0.6667, 0.3821], ["Si", 0.3333, 0.1667, 0.3821], ["Si", 0.5, 0.5, 0.3821], ["Si", 0.6667, 0.8333, 0.3821], ["Si", 0.5, 1.0, 0.3821], ["Si", 0.6667, 0.3333, 0.3821], ["Si", 0.8333, 0.6667, 0.3821], ["Si", 0.8333, 0.1667, 0.3821], ["C", 0.1667, 0.6667, 0.3682], ["C", 0.3333, 0.0, 0.3682], ["C", 0.1667, 0.1667, 0.3682], ["C", 0.3333, 0.5, 0.3682], ["C", 0.5, 0.8333, 0.3682], ["C", 0.5, 0.3333, 0.3682], ["C", 0.6667, 0.6667, 0.3682], ["C", 0.8333, 0.0, 0.3682], ["C", 0.6667, 0.1667, 0.3682], ["C", 0.8333, 0.5, 0.3682], ["C", 0.0, 0.8333, 0.3682], ["C", 0.0, 0.3333, 0.3682], ["H", 0.1667, 0.6667, 0.3446], ["H", 0.3333, 0.0, 0.3446], ["H", 0.1667, 0.1667, 0.3446], ["H", 0.3333, 0.5, 0.3446], ["H", 0.5, 0.8333, 0.3446], ["H", 0.5, 0.3333, 0.3446], ["H", 0.6667, 0.6667, 0.3446], ["H", 0.8333, 0.0, 0.3446], ["H", 0.6667, 0.1667, 0.3446], ["H", 0.8333, 0.5, 0.3446], ["H", 0.0, 0.8333, 0.3446], ["H", 0.0, 0.3333, 0.3446], ["Si", 0.9952, 0.4998, 0.0013], ["Si", 0.1633, 0.8316, 0.9994], ["Si", 0.995, 0.0037, 0.9987], ["Si", 0.1572, 0.3319, 0.0007], ["Si", 0.3322, 0.6658, 0.9999], ["Si", 0.3303, 0.1682, 0.0003], ["Si", 0.4929, 0.4971, 0.9999], ["Si", 0.6629, 0.8326, 0.9995], ["Si", 0.4924, 0.999, 0.9981], ["Si", 0.66, 0.3309, 0.9994], ["Si", 0.8308, 0.6694, 0.9988], ["Si", 0.8238, 0.1643, 0.0014], ["C", 0.1648, 0.666, 0.0138], ["C", 0.3286, 0.9998, 0.0132], ["C", 0.163, 0.1672, 0.0136], ["C", 0.3277, 0.4982, 0.0138], ["C", 0.4967, 0.8349, 0.0131], ["C", 0.4965, 0.3338, 0.014], ["C", 0.662, 0.6646, 0.0131], ["C", 0.8287, 0.9987, 0.0141], ["C", 0.6576, 0.1643, 0.0138], ["C", 0.8277, 0.5002, 0.013], ["C", 0.9977, 0.8357, 0.0124], ["C", 0.9929, 0.3321, 0.0145], ["Si", 0.1668, 0.6668, 0.0555], ["Si", 0.3328, 0.9999, 0.0552], ["Si", 0.166, 0.1665, 0.0553], ["Si", 0.3325, 0.4998, 0.0555], ["Si", 0.4997, 0.8342, 0.0551], ["Si", 0.4996, 0.3336, 0.0555], ["Si", 0.666, 0.6662, 0.0551], ["Si", 0.8325, 0.9994, 0.0554], ["Si", 0.6644, 0.1657, 0.0554], ["Si", 0.832, 0.5001, 0.0552], ["Si", 0.9996, 0.834, 0.0548], ["Si", 0.999, 0.3332, 0.0559], ["C", 0.1667, 0.5, 0.0693], ["C", 0.3333, 0.8333, 0.0693], ["C", 0.1667, 1.0, 0.0693], ["C", 0.3333, 0.3333, 0.0693], ["C", 0.5, 0.6667, 0.0693], ["C", 0.5, 0.1667, 0.0693], ["C", 0.6667, 0.5, 0.0693], ["C", 0.8333, 0.8333, 0.0693], ["C", 0.6667, 1.0, 0.0693], ["C", 0.8333, 0.3333, 0.0693], ["C", 0.0, 0.6667, 0.0693], ["C", 0.0, 0.1667, 0.0693], ["Si", 0.1667, 0.5, 0.111], ["Si", 0.3333, 0.8333, 0.111], ["Si", 0.1667, 1.0, 0.111], ["Si", 0.3333, 0.3333, 0.111], ["Si", 0.5, 0.6667, 0.111], ["Si", 0.5, 0.1667, 0.111], ["Si", 0.6667, 0.5, 0.111], ["Si", 0.8333, 0.8333, 0.111], ["Si", 0.6667, 1.0, 0.111], ["Si", 0.8333, 0.3333, 0.111], ["Si", 0.0, 0.6667, 0.111], ["Si", 0.0, 0.1667, 0.111], ["C", 0.1667, 0.6667, 0.1249], ["C", 0.3333, 0.0, 0.1249], ["C", 0.1667, 0.1667, 0.1249], ["C", 0.3333, 0.5, 0.1249], ["C", 0.5, 0.8333, 0.1249], ["C", 0.5, 0.3333, 0.1249], ["C", 0.6667, 0.6667, 0.1249], ["C", 0.8333, 0.0, 0.1249], ["C", 0.6667, 0.1667, 0.1249], ["C", 0.8333, 0.5, 0.1249], ["C", 0.0, 0.8333, 0.1249], ["C", 0.0, 0.3333, 0.1249], ["Si", 0.1667, 0.6667, 0.1665], ["Si", 0.3333, 0.0, 0.1665], ["Si", 0.1667, 0.1667, 0.1665], ["Si", 0.3333, 0.5, 0.1665], ["Si", 0.5, 0.8333, 0.1665], ["Si", 0.5, 0.3333, 0.1665], ["Si", 0.6667, 0.6667, 0.1665], ["Si", 0.8333, 0.0, 0.1665], ["Si", 0.6667, 0.1667, 0.1665], ["Si", 0.8333, 0.5, 0.1665], ["Si", 0.0, 0.8333, 0.1665], ["Si", 0.0, 0.3333, 0.1665], ["C", 1.0, 0.5, 0.1803], ["C", 0.1667, 0.8333, 0.1803], ["C", 0.0, 0.0, 0.1803], ["C", 0.1667, 0.3333, 0.1803], ["C", 0.3333, 0.6667, 0.1803], ["C", 0.3333, 0.1667, 0.1803], ["C", 0.5, 0.5, 0.1803], ["C", 0.6667, 0.8333, 0.1803], ["C", 0.5, 1.0, 0.1803], ["C", 0.6667, 0.3333, 0.1803], ["C", 0.8333, 0.6667, 0.1803], ["C", 0.8333, 0.1667, 0.1803], ["Si", 1.0, 0.5, 0.222], ["Si", 0.1667, 0.8333, 0.222], ["Si", 0.0, 0.0, 0.222], ["Si", 0.1667, 0.3333, 0.222], ["Si", 0.3333, 0.6667, 0.222], ["Si", 0.3333, 0.1667, 0.222], ["Si", 0.5, 0.5, 0.222], ["Si", 0.6667, 0.8333, 0.222], ["Si", 0.5, 1.0, 0.222], ["Si", 0.6667, 0.3333, 0.222], ["Si", 0.8333, 0.6667, 0.222], ["Si", 0.8333, 0.1667, 0.222], ["C", 0.1667, 0.6667, 0.2359], ["C", 0.3333, 0.0, 0.2359], ["C", 0.1667, 0.1667, 0.2359], ["C", 0.3333, 0.5, 0.2359], ["C", 0.5, 0.8333, 0.2359], ["C", 0.5, 0.3333, 0.2359], ["C", 0.6667, 0.6667, 0.2359], ["C", 0.8333, 0.0, 0.2359], ["C", 0.6667, 0.1667, 0.2359], ["C", 0.8333, 0.5, 0.2359], ["C", 0.0, 0.8333, 0.2359], ["C", 0.0, 0.3333, 0.2359], ["H", 0.1667, 0.6667, 0.2595], ["H", 0.3333, 0.0, 0.2595], ["H", 0.1667, 0.1667, 0.2595], ["H", 0.3333, 0.5, 0.2595], ["H", 0.5, 0.8333, 0.2595], ["H", 0.5, 0.3333, 0.2595], ["H", 0.6667, 0.6667, 0.2595], ["H", 0.8333, 0.0, 0.2595], ["H", 0.6667, 0.1667, 0.2595], ["H", 0.8333, 0.5, 0.2595], ["H", 0.0, 0.8333, 0.2595], ["H", 0.0, 0.3333, 0.2595], ["O", 0.9513, 0.4199, 0.8652], ["Zr", 0.2867, 0.3177, 0.9359], ["O", 0.9914, 0.8516, 0.9154], ["O", 0.3604, 0.4463, 0.6863], ["Zr", 0.5318, 0.667, 0.9333], ["O", 0.8386, 0.6805, 0.9628], ["O", 0.1419, 0.3243, 0.9645], ["Si", 0.7091, 0.4449, 0.8165], ["O", 0.5141, 0.9935, 0.6389], ["O", 0.8935, 0.472, 0.7449], ["O", 0.4872, 0.0789, 0.8062], ["O", 0.3312, 0.0214, 0.6906], ["Si", 0.207, 0.2838, 0.8308], ["O", 0.7998, 0.0043, 0.9026], ["Zr", 0.8501, 0.5865, 0.7156], ["N", 0.4611, 0.5612, 0.7442], ["O", 0.0099, 0.4956, 0.6414], ["Zr", 0.5925, 0.7491, 0.8258], ["O", 0.0486, 0.1355, 0.8305], ["N", 0.1907, 0.3636, 0.6419], ["O", 0.3167, 0.2503, 0.8499], ["O", 0.9136, 0.3359, 0.9177], ["Zr", 0.1272, 0.9822, 0.6761], ["Zr", 0.7486, 0.32, 0.8792], ["O", 0.7919, 0.9034, 0.8396], ["O", 0.4708, 0.9955, 0.961], ["O", 0.6151, 0.1275, 0.9035], ["Si", 0.997, 0.4094, 0.7332], ["N", 0.673, 0.3167, 0.6421], ["O", 0.1139, 0.1146, 0.7064], ["O", 0.5728, 0.859, 0.7388], ["Si", 0.9785, 0.4998, 0.9309], ["N", 0.9309, 0.2256, 0.7305], ["O", 0.4324, 0.709, 0.7889], ["O", 0.6857, 0.7719, 0.78], ["Zr", 0.7786, 0.7971, 0.6694], ["O", 0.3214, 0.1814, 0.9083], ["O", 0.1968, 0.4106, 0.8485], ["O", 0.544, 0.5777, 0.848], ["O", 0.5053, 0.8345, 0.8488], ["Si", 0.9989, 0.7576, 0.82], ["O", 0.0088, 0.459, 0.6975], ["N", 0.376, 0.482, 0.9064], ["O", 0.6531, 0.1185, 0.6965], ["O", 0.7032, 0.6726, 0.9137], ["O", 0.1454, 0.5178, 0.7517], ["Si", 0.9604, 0.9598, 0.8302], ["Si", 0.8551, 0.6995, 0.9273], ["O", 0.4934, 0.4925, 0.6381], ["Zr", 0.8007, 0.2918, 0.6674], ["O", 0.6431, 0.3148, 0.9634], ["Si", 0.9592, 0.0856, 0.7195], ["Zr", 0.6231, 0.9651, 0.8817], ["O", 0.3086, 0.8859, 0.7652], ["O", 0.9982, 0.983, 0.6426], ["O", 0.484, 0.8098, 0.9119], ["O", 0.993, 0.5031, 0.9655], ["Zr", 0.2329, 0.6886, 0.7789], ["O", 0.8379, 0.9749, 0.6957], ["Zr", 0.4125, 0.3631, 0.7708], ["Si", 0.5358, 0.7238, 0.7596], ["N", 0.9629, 0.8715, 0.7981], ["Zr", 0.5247, 0.1992, 0.708], ["O", 0.8114, 0.1608, 0.9659], ["Si", 0.4921, 0.506, 0.7119], ["Si", 0.8578, 0.8352, 0.7681], ["O", 0.6565, 0.8195, 0.9639], ["Zr", 0.9198, 0.1262, 0.9354], ["Zr", 0.1816, 0.525, 0.6684], ["O", 0.3474, 0.6709, 0.9634], ["O", 0.327, 0.2066, 0.6443], ["O", 0.8228, 0.6797, 0.6404], ["O", 0.7132, 0.3943, 0.6992], ["O", 0.8478, 0.1741, 0.6397], ["O", 0.6455, 0.3881, 0.8499], ["O", 0.8847, 0.5669, 0.9168], ["O", 0.1899, 0.8584, 0.6429], ["O", 0.6618, 0.8261, 0.6397], ["Zr", 0.4746, 0.4079, 0.8753], ["O", 0.7483, 0.3248, 0.8049], ["O", 0.9027, 0.9829, 0.7498], ["Zr", 0.3652, 0.8724, 0.6673], ["O", 0.3418, 0.1828, 0.9639], ["O", 0.4716, 0.4887, 0.9633], ["O", 0.1728, 0.8197, 0.9635], ["O", 0.8451, 0.6049, 0.8216], ["Zr", 0.1541, 0.9768, 0.8896], ["Zr", 0.5031, 0.1844, 0.9333], ["N", 0.5484, 0.136, 0.748], ["O", 0.9727, 0.7904, 0.6916], ["O", 0.9887, 0.0232, 0.9628], ["O", 0.1435, 0.5904, 0.916], ["O", 0.3276, 0.148, 0.7717], ["O", 0.5891, 0.4456, 0.7946], ["O", 0.845, 0.7042, 0.7486], ["O", 0.6536, 0.6184, 0.6979], ["O", 0.6893, 0.1411, 0.8482], ["O", 0.2966, 0.7034, 0.6931], ["Si", 0.4125, 0.0584, 0.7734], ["O", 0.3243, 0.6849, 0.6386], ["Zr", 0.3057, 0.8007, 0.9352], ["Zr", 0.1157, 0.4197, 0.8865], ["Zr", 0.7014, 0.0742, 0.743], ["O", 0.2899, 0.9171, 0.9014], ["O", 0.114, 0.7091, 0.8092], ["O", 0.0985, 0.2397, 0.9076], ["O", 0.5989, 0.3582, 0.9041], ["Si", 0.6626, 0.1505, 0.8121], ["N", 0.046, 0.8799, 0.8497], ["Si", 0.3436, 0.3691, 0.6531], ["O", 0.7175, 0.0746, 0.7885], ["O", 0.2633, 0.3481, 0.7981], ["O", 0.4656, 0.348, 0.7238]]}, "structure_after_r2scan": {"lattice_angstrom": [[9.228, 5.328, 0.0], [-9.228, 5.328, 0.0], [0.0, 0.0, 45.363]], "sites_fractional": [["Si", 0.0019, 0.5005, 0.6046], ["Si", 0.1723, 0.8381, 0.6051], ["Si", 0.0014, 0.9983, 0.6056], ["Si", 0.169, 0.3385, 0.6046], ["Si", 0.3358, 0.6705, 0.6021], ["Si", 0.3373, 0.1753, 0.6053], ["Si", 0.5052, 0.503, 0.6018], ["Si", 0.6679, 0.833, 0.6041], ["Si", 0.5093, 0.0041, 0.6032], ["Si", 0.6697, 0.3311, 0.6056], ["Si", 0.8346, 0.6672, 0.6048], ["Si", 0.8373, 0.1672, 0.6041], ["C", 0.1674, 0.6697, 0.5906], ["C", 0.3384, 0.0065, 0.592], ["C", 0.1673, 0.168, 0.5918], ["C", 0.3363, 0.5033, 0.5895], ["C", 0.5032, 0.8348, 0.5896], ["C", 0.5031, 0.3342, 0.5903], ["C", 0.6701, 0.6687, 0.5897], ["C", 0.8364, 0.9994, 0.5911], ["C", 0.6718, 0.1678, 0.5894], ["C", 0.8358, 0.5013, 0.5913], ["C", 0.0043, 0.8346, 0.5913], ["C", 0.0031, 0.3357, 0.5903], ["Si", 0.1658, 0.6671, 0.5487], ["Si", 0.3341, 0.0019, 0.5492], ["Si", 0.1664, 0.1666, 0.5492], ["Si", 0.3335, 0.5005, 0.5483], ["Si", 0.5011, 0.8335, 0.5483], ["Si", 0.5004, 0.3326, 0.5487], ["Si", 0.6673, 0.667, 0.5484], ["Si", 0.8339, 0.9997, 0.5491], ["Si", 0.6677, 0.1669, 0.5486], ["Si", 0.8337, 0.5, 0.5493], ["Si", 0.0008, 0.8333, 0.5492], ["Si", 0.0005, 0.3337, 0.5488], ["C", 0.1667, 0.5, 0.5348], ["C", 0.3333, 0.8333, 0.5348], ["C", 0.1667, 1.0, 0.5348], ["C", 0.3333, 0.3333, 0.5348], ["C", 0.5, 0.6667, 0.5348], ["C", 0.5, 0.1667, 0.5348], ["C", 0.6667, 0.5, 0.5348], ["C", 0.8333, 0.8333, 0.5348], ["C", 0.6667, 1.0, 0.5348], ["C", 0.8333, 0.3333, 0.5348], ["C", 0.0, 0.6667, 0.5348], ["C", 0.0, 0.1667, 0.5348], ["Si", 0.1667, 0.5, 0.4931], ["Si", 0.3333, 0.8333, 0.4931], ["Si", 0.1667, 1.0, 0.4931], ["Si", 0.3333, 0.3333, 0.4931], ["Si", 0.5, 0.6667, 0.4931], ["Si", 0.5, 0.1667, 0.4931], ["Si", 0.6667, 0.5, 0.4931], ["Si", 0.8333, 0.8333, 0.4931], ["Si", 0.6667, 1.0, 0.4931], ["Si", 0.8333, 0.3333, 0.4931], ["Si", 0.0, 0.6667, 0.4931], ["Si", 0.0, 0.1667, 0.4931], ["C", 0.1667, 0.6667, 0.4792], ["C", 0.3333, 0.0, 0.4792], ["C", 0.1667, 0.1667, 0.4792], ["C", 0.3333, 0.5, 0.4792], ["C", 0.5, 0.8333, 0.4792], ["C", 0.5, 0.3333, 0.4792], ["C", 0.6667, 0.6667, 0.4792], ["C", 0.8333, 0.0, 0.4792], ["C", 0.6667, 0.1667, 0.4792], ["C", 0.8333, 0.5, 0.4792], ["C", 0.0, 0.8333, 0.4792], ["C", 0.0, 0.3333, 0.4792], ["Si", 0.1667, 0.6667, 0.4376], ["Si", 0.3333, 0.0, 0.4376], ["Si", 0.1667, 0.1667, 0.4376], ["Si", 0.3333, 0.5, 0.4376], ["Si", 0.5, 0.8333, 0.4376], ["Si", 0.5, 0.3333, 0.4376], ["Si", 0.6667, 0.6667, 0.4376], ["Si", 0.8333, 0.0, 0.4376], ["Si", 0.6667, 0.1667, 0.4376], ["Si", 0.8333, 0.5, 0.4376], ["Si", 0.0, 0.8333, 0.4376], ["Si", 0.0, 0.3333, 0.4376], ["C", 1.0, 0.5, 0.4238], ["C", 0.1667, 0.8333, 0.4238], ["C", 0.0, 0.0, 0.4238], ["C", 0.1667, 0.3333, 0.4238], ["C", 0.3333, 0.6667, 0.4238], ["C", 0.3333, 0.1667, 0.4238], ["C", 0.5, 0.5, 0.4238], ["C", 0.6667, 0.8333, 0.4238], ["C", 0.5, 1.0, 0.4238], ["C", 0.6667, 0.3333, 0.4238], ["C", 0.8333, 0.6667, 0.4238], ["C", 0.8333, 0.1667, 0.4238], ["Si", 1.0, 0.5, 0.3821], ["Si", 0.1667, 0.8333, 0.3821], ["Si", 0.0, 0.0, 0.3821], ["Si", 0.1667, 0.3333, 0.3821], ["Si", 0.3333, 0.6667, 0.3821], ["Si", 0.3333, 0.1667, 0.3821], ["Si", 0.5, 0.5, 0.3821], ["Si", 0.6667, 0.8333, 0.3821], ["Si", 0.5, 1.0, 0.3821], ["Si", 0.6667, 0.3333, 0.3821], ["Si", 0.8333, 0.6667, 0.3821], ["Si", 0.8333, 0.1667, 0.3821], ["C", 0.1667, 0.6667, 0.3682], ["C", 0.3333, 0.0, 0.3682], ["C", 0.1667, 0.1667, 0.3682], ["C", 0.3333, 0.5, 0.3682], ["C", 0.5, 0.8333, 0.3682], ["C", 0.5, 0.3333, 0.3682], ["C", 0.6667, 0.6667, 0.3682], ["C", 0.8333, 0.0, 0.3682], ["C", 0.6667, 0.1667, 0.3682], ["C", 0.8333, 0.5, 0.3682], ["C", 0.0, 0.8333, 0.3682], ["C", 0.0, 0.3333, 0.3682], ["H", 0.1667, 0.6667, 0.3446], ["H", 0.3333, 0.0, 0.3446], ["H", 0.1667, 0.1667, 0.3446], ["H", 0.3333, 0.5, 0.3446], ["H", 0.5, 0.8333, 0.3446], ["H", 0.5, 0.3333, 0.3446], ["H", 0.6667, 0.6667, 0.3446], ["H", 0.8333, 0.0, 0.3446], ["H", 0.6667, 0.1667, 0.3446], ["H", 0.8333, 0.5, 0.3446], ["H", 0.0, 0.8333, 0.3446], ["H", 0.0, 0.3333, 0.3446], ["Si", 0.9963, 0.4976, 0.0016], ["Si", 0.1642, 0.8299, 0.9995], ["Si", 0.9964, 0.0013, 0.9986], ["Si", 0.1592, 0.3295, 0.0003], ["Si", 0.3332, 0.6631, 0.0005], ["Si", 0.3318, 0.167, 0.0007], ["Si", 0.4934, 0.4944, 0.0003], ["Si", 0.6645, 0.8306, 0.9996], ["Si", 0.4935, 0.9968, 0.9985], ["Si", 0.6613, 0.3288, 0.9997], ["Si", 0.8306, 0.6653, 0.9988], ["Si", 0.8254, 0.1622, 0.0013], ["C", 0.1656, 0.6642, 0.0138], ["C", 0.3294, 0.9982, 0.0134], ["C", 0.1638, 0.165, 0.0136], ["C", 0.3283, 0.4958, 0.014], ["C", 0.498, 0.8329, 0.0132], ["C", 0.498, 0.3322, 0.0143], ["C", 0.663, 0.6625, 0.0131], ["C", 0.83, 0.997, 0.014], ["C", 0.6595, 0.1624, 0.0138], ["C", 0.829, 0.4982, 0.0132], ["C", 0.9976, 0.8328, 0.0121], ["C", 0.9945, 0.3303, 0.0142], ["Si", 0.1669, 0.6664, 0.0555], ["Si", 0.3328, 0.9996, 0.0552], ["Si", 0.166, 0.1661, 0.0553], ["Si", 0.3323, 0.4991, 0.0556], ["Si", 0.5, 0.834, 0.0551], ["Si", 0.4999, 0.3334, 0.0556], ["Si", 0.6661, 0.6656, 0.0551], ["Si", 0.8327, 0.9991, 0.0554], ["Si", 0.6647, 0.1653, 0.0554], ["Si", 0.8319, 0.4996, 0.0552], ["Si", 0.9996, 0.8336, 0.0547], ["Si", 0.9992, 0.3327, 0.0557], ["C", 0.1667, 0.5, 0.0693], ["C", 0.3333, 0.8333, 0.0693], ["C", 0.1667, 1.0, 0.0693], ["C", 0.3333, 0.3333, 0.0693], ["C", 0.5, 0.6667, 0.0693], ["C", 0.5, 0.1667, 0.0693], ["C", 0.6667, 0.5, 0.0693], ["C", 0.8333, 0.8333, 0.0693], ["C", 0.6667, 1.0, 0.0693], ["C", 0.8333, 0.3333, 0.0693], ["C", 0.0, 0.6667, 0.0693], ["C", 0.0, 0.1667, 0.0693], ["Si", 0.1667, 0.5, 0.111], ["Si", 0.3333, 0.8333, 0.111], ["Si", 0.1667, 1.0, 0.111], ["Si", 0.3333, 0.3333, 0.111], ["Si", 0.5, 0.6667, 0.111], ["Si", 0.5, 0.1667, 0.111], ["Si", 0.6667, 0.5, 0.111], ["Si", 0.8333, 0.8333, 0.111], ["Si", 0.6667, 1.0, 0.111], ["Si", 0.8333, 0.3333, 0.111], ["Si", 0.0, 0.6667, 0.111], ["Si", 0.0, 0.1667, 0.111], ["C", 0.1667, 0.6667, 0.1249], ["C", 0.3333, 0.0, 0.1249], ["C", 0.1667, 0.1667, 0.1249], ["C", 0.3333, 0.5, 0.1249], ["C", 0.5, 0.8333, 0.1249], ["C", 0.5, 0.3333, 0.1249], ["C", 0.6667, 0.6667, 0.1249], ["C", 0.8333, 0.0, 0.1249], ["C", 0.6667, 0.1667, 0.1249], ["C", 0.8333, 0.5, 0.1249], ["C", 0.0, 0.8333, 0.1249], ["C", 0.0, 0.3333, 0.1249], ["Si", 0.1667, 0.6667, 0.1665], ["Si", 0.3333, 0.0, 0.1665], ["Si", 0.1667, 0.1667, 0.1665], ["Si", 0.3333, 0.5, 0.1665], ["Si", 0.5, 0.8333, 0.1665], ["Si", 0.5, 0.3333, 0.1665], ["Si", 0.6667, 0.6667, 0.1665], ["Si", 0.8333, 0.0, 0.1665], ["Si", 0.6667, 0.1667, 0.1665], ["Si", 0.8333, 0.5, 0.1665], ["Si", 0.0, 0.8333, 0.1665], ["Si", 0.0, 0.3333, 0.1665], ["C", 1.0, 0.5, 0.1803], ["C", 0.1667, 0.8333, 0.1803], ["C", 0.0, 0.0, 0.1803], ["C", 0.1667, 0.3333, 0.1803], ["C", 0.3333, 0.6667, 0.1803], ["C", 0.3333, 0.1667, 0.1803], ["C", 0.5, 0.5, 0.1803], ["C", 0.6667, 0.8333, 0.1803], ["C", 0.5, 1.0, 0.1803], ["C", 0.6667, 0.3333, 0.1803], ["C", 0.8333, 0.6667, 0.1803], ["C", 0.8333, 0.1667, 0.1803], ["Si", 1.0, 0.5, 0.222], ["Si", 0.1667, 0.8333, 0.222], ["Si", 0.0, 0.0, 0.222], ["Si", 0.1667, 0.3333, 0.222], ["Si", 0.3333, 0.6667, 0.222], ["Si", 0.3333, 0.1667, 0.222], ["Si", 0.5, 0.5, 0.222], ["Si", 0.6667, 0.8333, 0.222], ["Si", 0.5, 1.0, 0.222], ["Si", 0.6667, 0.3333, 0.222], ["Si", 0.8333, 0.6667, 0.222], ["Si", 0.8333, 0.1667, 0.222], ["C", 0.1667, 0.6667, 0.2359], ["C", 0.3333, 0.0, 0.2359], ["C", 0.1667, 0.1667, 0.2359], ["C", 0.3333, 0.5, 0.2359], ["C", 0.5, 0.8333, 0.2359], ["C", 0.5, 0.3333, 0.2359], ["C", 0.6667, 0.6667, 0.2359], ["C", 0.8333, 0.0, 0.2359], ["C", 0.6667, 0.1667, 0.2359], ["C", 0.8333, 0.5, 0.2359], ["C", 0.0, 0.8333, 0.2359], ["C", 0.0, 0.3333, 0.2359], ["H", 0.1667, 0.6667, 0.2595], ["H", 0.3333, 0.0, 0.2595], ["H", 0.1667, 0.1667, 0.2595], ["H", 0.3333, 0.5, 0.2595], ["H", 0.5, 0.8333, 0.2595], ["H", 0.5, 0.3333, 0.2595], ["H", 0.6667, 0.6667, 0.2595], ["H", 0.8333, 0.0, 0.2595], ["H", 0.6667, 0.1667, 0.2595], ["H", 0.8333, 0.5, 0.2595], ["H", 0.0, 0.8333, 0.2595], ["H", 0.0, 0.3333, 0.2595], ["O", 0.9598, 0.4195, 0.8667], ["Zr", 0.2875, 0.3082, 0.9349], ["O", 0.9852, 0.8263, 0.9148], ["O", 0.3727, 0.4424, 0.687], ["Zr", 0.532, 0.6603, 0.9347], ["O", 0.833, 0.6686, 0.9626], ["O", 0.1471, 0.3201, 0.9639], ["Si", 0.735, 0.4509, 0.8171], ["O", 0.5174, 0.9934, 0.6389], ["O", 0.9005, 0.463, 0.7459], ["O", 0.5016, 0.081, 0.8073], ["O", 0.3438, 0.0215, 0.6901], ["Si", 0.2412, 0.3051, 0.8301], ["O", 0.7986, 0.9949, 0.9028], ["Zr", 0.8731, 0.5842, 0.7147], ["N", 0.4835, 0.5647, 0.7442], ["O", 0.012, 0.4932, 0.6415], ["Zr", 0.6346, 0.7792, 0.8242], ["O", 0.0989, 0.144, 0.8289], ["N", 0.1959, 0.3625, 0.6426], ["O", 0.366, 0.2977, 0.8493], ["O", 0.9221, 0.3277, 0.9185], ["Zr", 0.1398, 0.9861, 0.6754], ["Zr", 0.7586, 0.3209, 0.8809], ["O", 0.8359, 0.924, 0.836], ["O", 0.4724, 0.9912, 0.9614], ["O", 0.6242, 0.1291, 0.9059], ["Si", 0.0108, 0.4102, 0.734], ["N", 0.676, 0.3186, 0.6422], ["O", 0.1342, 0.1223, 0.7056], ["O", 0.5995, 0.8643, 0.7384], ["Si", 0.9826, 0.4902, 0.9313], ["N", 0.9516, 0.2285, 0.7314], ["O", 0.465, 0.7206, 0.7884], ["O", 0.7171, 0.7765, 0.7785], ["Zr", 0.7913, 0.7988, 0.6692], ["O", 0.3077, 0.1545, 0.9101], ["O", 0.203, 0.415, 0.8474], ["O", 0.5907, 0.6141, 0.8483], ["O", 0.5344, 0.8511, 0.8476], ["Si", 0.0295, 0.7594, 0.8195], ["O", 0.0163, 0.4653, 0.6984], ["N", 0.3785, 0.48, 0.9062], ["O", 0.6761, 0.1286, 0.6977], ["O", 0.6947, 0.6483, 0.9128], ["O", 0.1615, 0.5231, 0.7515], ["Si", 0.0018, 0.9699, 0.8279], ["Si", 0.8478, 0.6783, 0.9271], ["O", 0.496, 0.491, 0.638], ["Zr", 0.8095, 0.2977, 0.6663], ["O", 0.6457, 0.3123, 0.9638], ["Si", 0.9801, 0.0894, 0.7198], ["Zr", 0.6194, 0.9618, 0.8843], ["O", 0.3249, 0.887, 0.7663], ["O", 0.0037, 0.9826, 0.6425], ["O", 0.4847, 0.8012, 0.913], ["O", 0.9959, 0.5016, 0.9658], ["Zr", 0.2603, 0.6903, 0.7795], ["O", 0.8571, 0.9771, 0.6965], ["Zr", 0.4383, 0.3689, 0.7712], ["Si", 0.5648, 0.7292, 0.759], ["N", 0.9998, 0.8743, 0.7966], ["Zr", 0.538, 0.197, 0.7083], ["O", 0.814, 0.1555, 0.9657], ["Si", 0.509, 0.5058, 0.7117], ["Si", 0.8902, 0.8384, 0.7671], ["O", 0.6606, 0.8167, 0.9638], ["Zr", 0.9218, 0.1208, 0.9353], ["Zr", 0.1861, 0.5239, 0.6681], ["O", 0.3498, 0.6652, 0.9639], ["O", 0.3298, 0.2044, 0.644], ["O", 0.829, 0.6779, 0.6404], ["O", 0.7249, 0.397, 0.6991], ["O", 0.8492, 0.173, 0.6397], ["O", 0.6777, 0.409, 0.8513], ["O", 0.8767, 0.5442, 0.917], ["O", 0.1955, 0.8568, 0.6424], ["O", 0.6692, 0.8257, 0.6404], ["Zr", 0.5152, 0.4472, 0.8757], ["O", 0.7654, 0.3236, 0.8063], ["O", 0.9347, 0.9891, 0.7502], ["Zr", 0.3688, 0.8684, 0.6667], ["O", 0.3449, 0.1816, 0.9644], ["O", 0.4725, 0.4839, 0.9636], ["O", 0.1747, 0.8183, 0.9636], ["O", 0.8756, 0.6086, 0.8195], ["Zr", 0.1572, 0.9579, 0.8912], ["Zr", 0.5048, 0.18, 0.9343], ["N", 0.5629, 0.1345, 0.7486], ["O", 0.9887, 0.7935, 0.6905], ["O", 0.9915, 0.0187, 0.9626], ["O", 0.1457, 0.5863, 0.9166], ["O", 0.3458, 0.1524, 0.7729], ["O", 0.6133, 0.4503, 0.7955], ["O", 0.8756, 0.708, 0.7473], ["O", 0.6678, 0.6198, 0.6974], ["O", 0.698, 0.1448, 0.8502], ["O", 0.3025, 0.7001, 0.693], ["Si", 0.4283, 0.0602, 0.7745], ["O", 0.3261, 0.6811, 0.6385], ["Zr", 0.3067, 0.7935, 0.9363], ["Zr", 0.1274, 0.4182, 0.8862], ["Zr", 0.7203, 0.0792, 0.7437], ["O", 0.2977, 0.9014, 0.9006], ["O", 0.1466, 0.7094, 0.8111], ["O", 0.1021, 0.2353, 0.9071], ["O", 0.5926, 0.3481, 0.9044], ["Si", 0.6759, 0.1498, 0.8138], ["N", 0.0729, 0.8817, 0.8489], ["Si", 0.3493, 0.3677, 0.6536], ["O", 0.7288, 0.0705, 0.7902], ["O", 0.2933, 0.3712, 0.7974], ["O", 0.4837, 0.3488, 0.7241]]}, "definitions": "The barrier for holes is the channel's valence edge less the insulator's, and that for electrons is the insulator's conduction edge less the channel's. By our own rule, the glass's valence edge passes over one filled level for every 20 anions, which in oxides usually puts it 0.2 to 0.7 eV under the highest, and with nitrogen can put it further. Its conduction edge passes over up to as many empty levels that are spread over fewer than ten atoms.", "run_times": ["r²SCAN and HSE06 on the channel's crystal (8 atoms): 8 s on 16 vCPUs (Intel Xeon).", "melt, quench and vibrations of the glass with PET-MAD, 6 runs (102 atoms): 2,587 to 2,703 s each on 4 vCPUs (AMD EPYC).", "r²SCAN relaxation of the glass in the DFT code, 6 runs (102 atoms): 166 to 780 s each on 16 vCPUs (AMD EPYC, Intel Xeon).", "levels of the glass in the DFT code, once with HSE06 and twice with dielectric-dependent PBE0, 6 runs (102 atoms): 200 to 334 s each on 16 vCPUs (AMD EPYC, Intel Xeon).", "melt and quench of the insulator on the channel with PET-MAD, 10 runs (281 atoms): 1,147 to 3,173 s each on 16 vCPUs (AMD EPYC).", "r²SCAN relaxation of the stack in the DFT code, 10 runs (377 atoms): 172 to 759 s each on 16 vCPUs (AMD EPYC, Intel Xeon)."]}